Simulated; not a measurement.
{"material": "amorphous SiO₂/largely crystalline HfO₂ with an oxide layer of 75% P and 25% Po", "family": "dipole layers between amorphous silica and largely crystalline hafnia", "design": {"dopant": "P", "codopant": "Po", "share": 25}, "added_cations_1e14_per_cm2": {"P": 5.44, "Po": 1.81}, "method": "Learned potentials made this structure. NEP89 quenched the two films, and PET-MAD relaxed them, and then, with every mass set to 25 u, melted the middle of the stack at 5000 K, held it at 3200 K for 4.5 ps, cooled it to 1400 K in 9 ps and then to 100 K, and relaxed it. r²SCAN at 500 eV (PAW, Γ point, dipole correction) then relaxed it for up to 12 steps, towards 0.12 eV/Å. Atoms tagged 0 stayed where the potentials put them, and those tagged 2 moved as one body. The undoped stacks' and crystalline oxides' values were calculated beforehand in the DFT code, with the same PAW files. A threshold shift is the vacuum step of a blank, which is the same stack with a layer of HfO₂, less this stack's. In trials with P alone, no chain of bonds joined the silica to the hafnia in 3 of 16 cells. The shift of such a cell is that of two separate faces with the oxide between them, and not of a bonded gate stack.", "check_against_measurements": "This method missed its check: for six elements, differences between mean shifts were 0.32 V off, where 0.25 was allowed and predicting no change gives 0.44. That supports a large change's direction, and not its size. The other quantities are unchecked. No measured shift was compared for P. No measured shift was compared for Po.", "limits": "There is no silicon channel, gate metal or fixed charge, and the layer was put at the interface by hand. The potentials have no explicit long-range electrostatics. PET-MAD's energies favour large dipoles more than r²SCAN's do, so it probably exaggerates differences between layers. The slab's free faces can set its gap. The melt's height is fixed by an assumed volume for each oxide, which the added thickness mostly repeats.", "note": "This is one small glass. Its step scatters from glass to glass by 0.6 to 1.2 V, depending on the layer, so only the mean of many is a prediction. A state's shares are as the DFT code divides it among the atoms, and another division would give other shares.", "zero_of_the_shifts": "The blank only adds HfO₂ to HfO₂, which should shift nothing, yet its vacuum step lies 0.26 ± 0.05 V from that of the stack with no layer, for an unknown cause. So the zero of these shifts is unsure by about that much, and those from the blank were mostly more negative than the measured ones.", "threshold_shift_of_all_cells_V": {"mean": -1.216, "standard_error": 0.086, "cells": 121, "mean_from_the_stack_with_no_layer": -0.967}, "r2SCAN": {"vacuum_step_hafnia_less_silica_eV": 1.185, "slab_gap_eV": 1.604, "highest_filled_state_shares": {"O": 0.95, "Si": 0.0, "Hf": 0.05, "P": 0.0, "Po": 0.0}, "lowest_empty_state_shares": {"O": 0.46, "Si": 0.0, "Hf": 0.02, "P": 0.0, "Po": 0.51}, "threshold_shift_V": -2.83, "largest_force_left_eV_per_angstrom": 0.1, "dopants": {"P": {"effective_coordination_number": 3.91, "oxygen_bond_angstrom": 1.536, "share_of_its_oxygens_on_Si": 0.09, "share_of_its_oxygens_on_Hf": 0.74}, "Po": {"effective_coordination_number": 3.71, "oxygen_bond_angstrom": 2.06, "share_of_its_oxygens_on_Si": 0.0, "share_of_its_oxygens_on_Hf": 0.43}}, "Si_O_Si_bridges": 47, "oxygens_on_one_Si": 2, "O_O_bonds": 0}, "structure_from_the_learned_potentials": {"cell_angstrom": [10.5, 10.5, 30.0], "elements": "O Si Si O O Si Si O O Si O O Si O O O O O Si O O O O O O O O O Si O O Si O O O Si Si O O O Si O O O Si O O Si O O Si Si Si O Si O O O O Si O O Si Si Si O Si Si O O O O O O Hf O Hf Hf O O O O Hf Hf O Hf O O O O O O Hf Hf O O Hf Hf O O Hf O O Hf Hf O O O O Hf Hf O O Hf O O Hf O O O O O Hf O O Hf O Hf O Hf O O O O Hf O O O Hf O O O O Hf O O O O P P O O O O O O O P O Po O Po O O P O O O P P O", "tags": "011101000001011010001111010101010000000011110111101000111001010111011001112211222121221112221211221122122221111211211122121212111222221211221121111111111111111111111111111", "positions_angstrom": [[0.079, 10.281, 7.551], [7.536, 2.826, 11.506], [7.068, 5.563, 10.631], [1.191, 3.524, 9.696], [1.404, 2.57, 7.347], [6.563, 3.208, 8.943], [5.028, 10.358, 6.915], [2.867, 2.865, 5.237], [10.083, 4.404, 7.57], [9.795, 4.608, 5.959], [2.537, 8.238, 8.319], [7.696, 2.537, 9.908], [1.362, 2.436, 5.725], [9.13, 8.777, 11.397], [5.981, 8.637, 18.46], [9.0, 10.304, 5.392], [7.948, 6.838, 10.182], [5.268, 10.115, 8.494], [1.043, 3.939, 8.147], [8.203, 4.44, 5.608], [8.668, 9.064, 8.865], [5.767, 6.216, 11.373], [0.758, 2.492, 12.074], [0.859, 9.097, 10.037], [4.459, 1.349, 6.611], [0.166, 0.053, 12.368], [0.972, 0.906, 5.335], [4.525, 8.202, 10.055], [0.024, 10.211, 5.913], [1.76, 4.766, 11.896], [4.045, 9.175, 6.382], [4.73, 1.988, 10.883], [6.815, 3.069, 7.391], [0.403, 8.743, 5.392], [2.076, 5.134, 7.752], [9.358, 0.05, 8.603], [3.682, 5.298, 7.974], [0.218, 3.483, 5.198], [10.279, 6.094, 5.509], [7.656, 1.917, 5.272], [4.405, 6.711, 10.63], [2.933, 8.238, 14.161], [7.719, 4.469, 11.657], [3.28, 2.641, 11.25], [0.621, 7.326, 6.132], [3.962, 5.572, 9.554], [5.974, 2.424, 11.887], [5.256, 9.636, 10.021], [6.73, 9.293, 10.589], [2.228, 7.192, 5.921], [10.292, 9.828, 11.003], [4.264, 2.882, 6.083], [7.805, 0.562, 6.137], [8.265, 0.832, 7.682], [10.156, 1.556, 12.744], [5.165, 2.516, 9.414], [6.594, 4.799, 9.293], [6.435, 10.212, 6.133], [4.238, 3.925, 7.34], [1.758, 6.33, 11.602], [4.31, 6.599, 7.22], [1.16, 6.625, 10.12], [3.308, 7.849, 6.93], [1.789, 3.326, 11.189], [1.129, 7.845, 9.011], [9.775, 0.589, 10.049], [7.058, 3.302, 5.82], [8.059, 8.452, 10.231], [3.286, 6.803, 11.763], [5.545, 3.432, 5.203], [0.199, 7.421, 7.717], [8.648, 2.014, 12.328], [10.284, 8.645, 19.035], [5.269, 9.004, 13.45], [4.253, 3.843, 23.276], [0.371, 3.846, 24.75], [5.466, 9.213, 20.574], [4.122, 8.044, 17.699], [5.668, 5.598, 22.793], [3.139, 5.593, 22.988], [2.813, 0.342, 24.798], [7.391, 9.377, 20.465], [6.916, 2.092, 24.376], [0.37, 5.567, 20.627], [8.39, 5.594, 22.988], [6.917, 9.092, 24.376], [4.287, 5.264, 15.832], [4.558, 9.38, 16.169], [9.562, 7.413, 21.171], [8.062, 7.342, 24.8], [5.622, 3.846, 24.748], [5.666, 2.096, 22.79], [6.843, 9.229, 16.707], [1.668, 9.091, 24.378], [1.021, 7.139, 12.832], [9.68, 3.904, 21.193], [1.667, 5.592, 24.378], [4.254, 7.344, 23.277], [10.142, 6.569, 16.817], [4.647, 6.271, 18.533], [1.667, 2.092, 24.376], [0.372, 0.346, 24.749], [10.302, 1.93, 18.936], [9.505, 3.843, 23.276], [9.504, 7.345, 23.276], [0.371, 7.348, 24.752], [0.417, 2.097, 22.792], [7.871, 5.534, 17.176], [9.765, 0.172, 21.22], [8.297, 7.897, 19.601], [5.316, 5.671, 20.482], [3.14, 9.092, 22.988], [5.921, 4.158, 19.081], [5.903, 5.054, 17.348], [8.063, 0.342, 24.799], [1.454, 4.365, 19.545], [10.496, 8.599, 17.052], [2.574, 1.385, 18.387], [2.812, 7.34, 24.801], [3.139, 2.095, 22.987], [7.018, 6.524, 20.174], [8.389, 9.094, 22.988], [1.145, 3.054, 18.078], [2.813, 3.842, 24.802], [1.84, 10.324, 20.135], [9.503, 0.344, 23.275], [3.863, 9.652, 18.982], [5.526, 2.288, 20.272], [4.748, 0.503, 21.049], [4.252, 0.344, 23.275], [5.621, 0.348, 24.749], [0.418, 5.598, 22.794], [8.39, 2.094, 22.986], [5.621, 7.346, 24.751], [0.657, 8.858, 20.801], [0.418, 9.096, 22.792], [10.168, 10.433, 16.196], [1.62, 7.158, 20.65], [6.918, 5.592, 24.378], [5.668, 9.096, 22.793], [4.518, 7.47, 21.09], [4.558, 3.856, 21.161], [8.063, 3.842, 24.8], [9.333, 1.994, 20.582], [7.55, 8.591, 14.876], [1.919, 9.48, 17.667], [4.602, 0.354, 10.895], [9.954, 4.114, 17.37], [0.552, 0.933, 15.451], [2.505, 10.434, 18.777], [0.61, 8.092, 15.081], [7.407, 2.032, 20.267], [6.745, 0.733, 16.538], [5.231, 1.647, 18.287], [1.705, 0.214, 14.728], [9.455, 5.912, 19.074], [2.072, 5.948, 14.707], [5.623, 1.777, 16.813], [5.806, 7.26, 16.303], [3.844, 10.288, 14.527], [2.148, 4.437, 16.766], [6.126, 7.382, 14.221], [4.462, 1.504, 15.812], [6.114, 3.202, 16.513], [2.82, 5.582, 16.113], [8.48, 8.598, 17.522], [2.642, 6.936, 16.838], [10.13, 1.587, 14.352], [1.651, 7.432, 14.253], [9.376, 5.484, 17.575], [1.057, 2.068, 16.261]]}, "structure_after_r2SCAN": {"cell_angstrom": [10.5, 10.5, 30.0], "elements": "O Si Si O O Si Si O O Si O O Si O O O O O Si O O O O O O O O O Si O O Si O O O Si Si O O O Si O O O Si O O Si O O Si Si Si O Si O O O O Si O O Si Si Si O Si Si O O O O O O Hf O Hf Hf O O O O Hf Hf O Hf O O O O O O Hf Hf O O Hf Hf O O Hf O O Hf Hf O O O O Hf Hf O O Hf O O Hf O O O O O Hf O O Hf O Hf O Hf O O O O Hf O O O Hf O O O O Hf O O O O P P O O O O O O O P O Po O Po O O P O O O P P O", "tags": "011101000001011010001111010101010000000011110111101000111001010111011001112211222121221112221211221122122221111211211122121212111222221211221121111111111111111111111111111", "positions_angstrom": [[0.079, 10.281, 7.551], [7.518, 2.839, 11.497], [7.054, 5.589, 10.647], [1.178, 3.552, 9.706], [1.404, 2.57, 7.347], [6.55, 3.247, 8.944], [5.028, 10.358, 6.915], [2.867, 2.865, 5.237], [10.083, 4.404, 7.57], [9.795, 4.608, 5.959], [2.537, 8.238, 8.319], [7.669, 2.548, 9.894], [1.362, 2.436, 5.725], [9.149, 8.864, 11.414], [5.768, 8.887, 18.588], [9.0, 10.304, 5.392], [7.937, 6.885, 10.261], [5.268, 10.115, 8.494], [1.043, 3.939, 8.147], [8.203, 4.44, 5.608], [8.664, 9.075, 8.886], [5.728, 6.196, 11.367], [0.729, 2.595, 12.132], [0.867, 9.147, 10.017], [4.459, 1.349, 6.611], [0.236, 0.141, 12.347], [0.972, 0.906, 5.335], [4.558, 8.211, 10.045], [0.024, 10.211, 5.913], [1.768, 4.844, 11.897], [4.045, 9.175, 6.382], [4.7, 2.026, 10.876], [6.815, 3.069, 7.391], [0.403, 8.743, 5.392], [2.076, 5.134, 7.752], [9.358, 0.05, 8.603], [3.682, 5.298, 7.974], [0.218, 3.483, 5.198], [10.279, 6.094, 5.509], [7.656, 1.917, 5.272], [4.383, 6.73, 10.638], [2.798, 8.463, 14.192], [7.71, 4.476, 11.64], [3.25, 2.678, 11.251], [0.621, 7.326, 6.132], [3.938, 5.592, 9.552], [5.953, 2.446, 11.869], [5.254, 9.662, 10.033], [6.732, 9.349, 10.611], [2.228, 7.192, 5.921], [10.324, 9.895, 11.006], [4.264, 2.882, 6.083], [7.805, 0.562, 6.137], [8.265, 0.832, 7.682], [10.143, 1.609, 12.77], [5.139, 2.58, 9.411], [6.623, 4.842, 9.272], [6.435, 10.212, 6.133], [4.238, 3.925, 7.34], [1.73, 6.422, 11.662], [4.31, 6.599, 7.22], [1.134, 6.681, 10.157], [3.308, 7.849, 6.93], [1.768, 3.392, 11.216], [1.123, 7.867, 9.023], [9.791, 0.627, 10.024], [7.058, 3.302, 5.82], [8.062, 8.498, 10.279], [3.265, 6.894, 11.762], [5.545, 3.432, 5.203], [0.199, 7.421, 7.717], [8.64, 2.012, 12.278], [10.137, 8.913, 19.153], [5.179, 9.327, 13.692], [4.128, 4.16, 23.446], [0.246, 4.163, 24.92], [5.322, 9.514, 20.772], [3.88, 8.285, 17.912], [5.543, 5.915, 22.963], [3.014, 5.91, 23.158], [2.688, 0.659, 24.968], [7.236, 9.631, 20.572], [6.792, 2.409, 24.546], [0.253, 5.859, 20.786], [8.265, 5.91, 23.158], [6.792, 9.409, 24.546], [4.132, 5.455, 16.001], [4.344, 9.616, 16.365], [9.412, 7.71, 21.317], [7.937, 7.658, 24.97], [5.497, 4.163, 24.918], [5.541, 2.413, 22.961], [6.676, 9.45, 16.906], [1.543, 9.408, 24.548], [0.981, 7.247, 12.86], [9.552, 4.226, 21.353], [1.542, 5.909, 24.549], [4.129, 7.66, 23.447], [9.958, 6.774, 16.91], [4.455, 6.521, 18.708], [1.542, 2.409, 24.546], [0.247, 0.663, 24.92], [10.138, 2.2, 19.115], [9.38, 4.16, 23.446], [9.379, 7.662, 23.446], [0.246, 7.664, 24.922], [0.292, 2.414, 22.963], [7.692, 5.788, 17.357], [9.616, 0.469, 21.375], [8.153, 8.134, 19.76], [5.16, 5.958, 20.678], [3.015, 9.409, 23.158], [5.738, 4.409, 19.261], [5.732, 5.29, 17.553], [7.938, 0.659, 24.969], [1.284, 4.637, 19.648], [10.336, 8.768, 17.201], [2.373, 1.597, 18.386], [2.687, 7.657, 24.971], [3.014, 2.412, 23.157], [6.876, 6.743, 20.27], [8.264, 9.411, 23.158], [0.945, 3.296, 18.224], [2.688, 4.159, 24.972], [1.628, 10.64, 20.222], [9.378, 0.661, 23.445], [3.691, 9.931, 19.168], [5.386, 2.582, 20.499], [4.6, 0.803, 21.217], [4.128, 0.661, 23.445], [5.496, 0.664, 24.919], [0.294, 5.914, 22.964], [8.265, 2.411, 23.156], [5.496, 7.663, 24.922], [0.467, 9.185, 20.962], [0.293, 9.413, 22.962], [9.986, 10.586, 16.31], [1.454, 7.491, 20.762], [6.793, 5.909, 24.548], [5.543, 9.413, 22.963], [4.388, 7.768, 21.244], [4.392, 4.158, 21.333], [7.938, 4.159, 24.971], [9.191, 2.306, 20.784], [7.431, 8.789, 15.065], [1.802, 9.637, 17.807], [4.572, 0.393, 10.857], [9.748, 4.346, 17.519], [0.357, 1.108, 15.593], [2.333, 10.676, 18.886], [0.465, 8.246, 15.116], [7.268, 2.335, 20.444], [6.573, 0.957, 16.725], [5.061, 1.893, 18.478], [1.592, 0.429, 14.969], [9.339, 6.188, 19.207], [1.991, 6.148, 14.784], [5.469, 2.018, 17.016], [5.608, 7.502, 16.446], [3.698, 10.556, 14.756], [1.939, 4.644, 16.837], [5.972, 7.661, 14.423], [4.325, 1.754, 15.974], [5.969, 3.437, 16.705], [2.664, 5.786, 16.233], [8.312, 8.789, 17.671], [2.468, 7.141, 16.946], [10.0, 1.623, 14.361], [1.548, 7.62, 14.319], [9.198, 5.722, 17.731], [0.7, 2.322, 16.363]]}, "run_times": ["melt and quench of 2 cells with the learned potential PET-MAD, 64 runs (171 atoms): 2,550 to 6,141 s each on 4 vCPUs (AMD EPYC, Intel Xeon).", "r²SCAN relaxation, 126 runs (171 atoms): 370 to 3,231 s each on 16 vCPUs (AMD EPYC, Intel Xeon).", "HSE06 single point, 4 runs (171 atoms): 713 to 1,000 s each on 16 vCPUs (AMD EPYC)."]}